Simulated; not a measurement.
{"formula": "HoOCl", "space_group": "P4/nmm", "property": "band gap", "method": {"name": "HSE06, without phonons or spin–orbit coupling", "program": "our DFT code"}, "notes": ["Real 4f levels can lie within the gap, and absorb light below it.", "The remaining notes are on the crystal's structure and ground state.", "A real form can lie above another if it is made at high pressure or temperature. DFT can also misrank two forms, as r²SCAN puts rutile above anatase, and hcp Co above bcc.", "Ho is calculated as trivalent, with its 4f electrons held in the core, so their moment and levels are left out. Its PAW file is pslibrary's, regenerated with an added f projector that was set by agreement with VASP."], "structure": {"origin_choice": 2, "cell": {"a": 3.851, "c": 6.69}, "sites": [["Ho", "2c", 0.25, 0.25, 0.1661], ["O", "2a", 0.75, 0.25, 0], ["Cl", "2c", 0.25, 0.25, 0.6309]], "relaxed_in": "r²SCAN", "starting_structure": "a measured one from the Crystallography Open Database"}, "values": {"band_gap_eV": 6.58, "gap_type": "direct", "valence_top_at": "Γ", "conduction_bottom_at": "Γ", "least_direct_gap_eV": 6.58}, "ground_state": {"method": "r²SCAN", "program": "our DFT code", "energy_above_hull_meV_per_atom": 24, "band_gap_eV": 5.71, "magnetic_order_without_4f_moments": "none"}, "notes_on_the_results": {"notes": ["The remaining notes are on the crystal's structure and ground state.", "The crystal lies 24 meV per atom above another structure of this formula, one built by analogy with a form of DyOCl, in space group R-3m."], "on_the_method": {"known_error": "In our tests on 19 crystals other than halides to which it gave over 6 eV, HSE06 missed the measured gap, mostly an edge of absorption, by 0.65 eV on average, and was usually too narrow."}}, "run_times": {"this_property": ["Our DFT code, HSE06 single point with band energies (6 atoms, 75 k-points, bands at 7 k-points): 31 s on 16 vCPUs (AMD EPYC)."]}}